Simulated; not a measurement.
{"formula": "CaSiO3", "space_group": "Pm-3m", "property": "spin–orbit splittings at the band edges", "method": {"name": "r²SCAN with spin–orbit coupling", "program": "dft", "known_error": "In our tests on 11 semiconductors with no atom heavier than tellurium, r²SCAN's split-off energies were typically 5% under the measured ones (in Carrier and Wei, arXiv:cond-mat/0403409), while its gaps are usually too narrow, and its spin splittings have had only one test against measurement (Sakano et al., arXiv:1205.3005)."}, "notes": ["The bands, and so the gap, were made self-consistent with spin–orbit coupling, with no atom moved.", "The crystal has an inversion, which with time reversal keeps every level twofold, so no band's spins are split.", "The remaining notes are on the crystal's structure and ground state.", "The gap in r²SCAN is typically 20 to 30% too narrow, by our tests."], "caution": "The crystal's structure or ground state is in some doubt; see the notes after the results.", "structure": {"cell": {"a": 3.571}, "sites": [["Ca", "1a", 0, 0, 0], ["Si", "1b", 0.5, 0.5, 0.5], ["O", "3c", 0, 0.5, 0.5]], "relaxed_in": "r²SCAN", "starting_structure": "a calculated one from the Materials Project"}, "values": {"r²SCAN_gap_without_the_coupling_eV": 4.89, "r²SCAN_gap_with_the_coupling_eV": 4.88, "valence_top_at": "R", "conduction_bottom_at": "Γ", "valence_split_off_energy_eV": 0.02, "valence_spin_splitting_meV": 0, "valence_spin_splitting_coefficient_α_eV_Å": 0, "conduction_spin_splitting_meV": 0, "conduction_spin_splitting_coefficient_α_eV_Å": 0}, "ground_state": {"method": "r²SCAN", "program": "dft", "energy_above_hull_meV_per_atom": 195, "magnetic_order": "none"}, "notes_on_the_results": {"notes": ["Without the coupling, the valence edge at R is a threefold level. With it, the edge there is fourfold, counting spins, and a twofold level lies 20 meV lower, which is the split-off energy.", "Without the coupling, the conduction edge isn't a threefold level that lies clear of the other bands, so it gets no split-off energy.", "The remaining notes are on the crystal's structure and ground state.", "The crystal lies 195 meV per atom above another structure of this formula, a measured one (COD 9005777) in space group P-1."]}, "run_times": {"this_property": ["r²SCAN+SOC single point with band energies (5 atoms, 256 k-points, with a search for the band edges over many further k-points): 6 s on 4 vCPUs (AMD EPYC)."]}}